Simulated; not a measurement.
{"formula": "Sr2Ni3IrAs4", "space_group": "P-4m2", "property": "orbital make-up of the electronic states", "method": {"name": "r²SCAN, with Löwdin's projections of the states", "program": "our DFT code", "known_error": "In our tests on 61 crystals, our DFT code and VASP agreed within 0.05 eV on a centre and 1 point on a share nine times in ten, but another choice of orbitals often changes a share by 10 to 60% of itself, and typically moves a centre by 0.1 eV, or by 0.3 for an early metal's d and 0.7 for a metal's p."}, "notes": ["Our DFT code projects the states on free atoms' orbitals, made orthogonal by Löwdin's method, and our own script averages over energy, so counts and shares are approximate.", "A shell's centre is the mean energy of the middle 80% of its filled states, over all its element's atoms, and its marks are the means around their 10% and 90% points. Its count includes its share of the bonds, so a formally empty shell has one too.", "Energies are from the Fermi level, and states are counted down to −12 eV, or −17 for As 4s and As 4p. A shell may have gaps between its marks, so its centre is a mean and needn't be a level. Weight in a distant band can pull a mark far out, and the centre too.", "Densities of states are of both spins, and are converged to about 5%, except beside narrow peaks and in dips. Those at the Fermi level are averaged over about 0.1 eV, so beside a steep edge they take in its tail.", "The rest of the states lies in shells that aren't named, such as most elements' outer s, or in no orbital, as between the atoms. Most metals' empty p shells aren't projected on, so their neighbours' counts and shares take in part of that weight.", "The empty d shell of Sr is projected on for the shares, and not for the counts.", "The d shell of Sr is wide enough to take in part of the neighbours' states, so its weight at the Fermi level can be too high.", "These states are calculated without spin–orbit coupling, which would split Ir 5d.", "The remaining notes are on the crystal's structure and ground state.", "r²SCAN can give a metal moments that are too large, or that the real one lacks, and can choose the wrong order."], "caution": "The crystal's structure or ground state is in some doubt; see the notes after the results.", "values": {"filled_shells": {"Ni 3d": {"electrons_per_atom": 8.9, "centre_eV": -2.13, "lower_mark_eV": -3.9, "upper_mark_eV": -1.0}, "Ir 5d": {"electrons_per_atom": 8.2, "centre_eV": -3.02, "lower_mark_eV": -5.3, "upper_mark_eV": -1.0}, "As 4s": {"electrons_per_atom": 1.7, "centre_eV": -11.69, "lower_mark_eV": -12.9, "upper_mark_eV": -6.3}, "As 4p": {"electrons_per_atom": 3.9, "centre_eV": -4.08, "lower_mark_eV": -6.2, "upper_mark_eV": -1.0}}, "states_at_the_fermi_level_per_eV_per_atom": 0.57, "mean_states_per_eV_per_atom_in_ranges_from_the_fermi_level": {"−1.5 to 0 eV": 0.7, "−0.3 to 0 eV": 0.55, "0 to 0.3 eV": 0.47, "0 to 1.5 eV": 0.41}, "shares_at_the_fermi_level_percent": {"Ni 3d": 31, "As 4p": 29, "Ir 5d": 17, "Sr 4d": 13, "As 4s": 4, "the rest": 7}, "states_at_the_fermi_level_per_eV_per_atom_of_its_element": {"Sr 4d": 0.36, "Ni 3d": 0.58, "Ir 5d": 0.95, "As 4s": 0.057, "As 4p": 0.42}}, "structure": {"cell": {"a": 4.22, "c": 9.845}, "sites": [["Sr", "2g", 0, 0.5, 0.2562], ["Ni", "1a", 0, 0, 0], ["Ni", "2g", 0, 0.5, 0.6144], ["Ir", "1b", 0.5, 0.5, 0], ["As", "1c", 0.5, 0.5, 0.5], ["As", "1d", 0, 0, 0.5], ["As", "2g", 0, 0.5, 0.8626]], "relaxed_in": "r²SCAN", "starting_structure": "a calculated one from the Alexandria database"}, "ground_state": {"method": "r²SCAN", "program": "our DFT code", "energy_above_hull_meV_per_atom": 54, "magnetic_order": "antiferromagnetic", "kind_of_order_is_decided_in_this_method": false}, "notes_on_the_results": {"notes": ["Within 1.5 eV of the Fermi level the density of states, per eV and atom and averaged over about 0.1 eV, is highest (1.36) at the lower end of that range. Within 1.5 eV of the Fermi level it is lowest (0.24) at the upper end of that range.", "The remaining notes are on the crystal's structure and ground state.", "The magnetic order is undecided, since the lowest states are too close to rank with confidence."]}, "run_times": {"this_property": ["Our DFT code, r²SCAN single point with density of states, 2 runs (20 atoms, 243 k-points, 1,024-point k-mesh for the density of states, spin-polarised): 2.5 to 2.9 min each on 16 vCPUs (AMD EPYC).", "Of these, the runs added for the analysis of the shells (methods run: r²SCAN) used 47 vCPU-minutes.", "Of these, the runs added for the analysis of the Fermi level (methods run: r²SCAN) used 41 vCPU-minutes.", "A calculation may also rest on runs that weren't added for it."]}}